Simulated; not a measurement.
{"material": "amorphous In₅₈Ga₂₆Zn₁₁Zr₅ oxide", "family": "amorphous oxide semiconductors", "design": {"base": "In", "second": "Ga", "second_percent": 26, "third": "Zn", "third_percent": 11, "fourth": "Zr", "fourth_percent": 5}, "nominal_atomic_percent": {"Ga": 10.53, "In": 23.48, "O": 59.51, "Zn": 4.45, "Zr": 2.02}, "method": "The learned potential PET-MAD-S 1.6 cooled 6 melts of about 100 atoms (starting temperature 3300 to 3600 K) at 73 to 220 K/ps, with its pressure corrected to DFT's, to 45% of their starting temperature, and then to 300 K in a few ps. r²SCAN+rVV10 then relaxed each glass's atoms and volume at 0 K. Springs kept the hot anions from pairing. So fast a quench leaves more disorder than a real glass has, and the composition may really crystallise or unmix. VASP then calculated the cells in r²SCAN+rVV10 at one k-point, without spin. A cell counts as relaxed if no force is over 0.15 eV/Å. A learned potential proposes how the ions follow a strain or a field, and directions in which it slides are pinned. That can leave one cell's modulus a fifth too high. The moduli are Voigt's averages, an upper bound. Neighbours are counted within 1.32 times the cation's usual distance to its three nearest anions, and their means are over the cations. The mean bond length averages each kind of bond's median. The formation energy is from the elements' crystals and molecules, whose runs had their own cutoff and k-meshes, with no correction. The electrons' responses are plain r²SCAN's. ε∞ is from our DFT code, by perturbation theory on a 3×3×3 mesh, with the cells as VASP had relaxed them. The ions' part of κ is VASP's, with Born charges from a finite field at one k-point. The spectrum is VASP's, of independent electrons on a 3×3×3 mesh, with the empty bands raised by HSE06's shift. Tauc's line is fitted where α is 30,000 to 200,000 per cm, and no gap is given where it ends well below the cells' lowest transitions. The index is at 633 nm, from our DFT code's ε∞, with that spectrum's dispersion.", "check_against_measurements": {"summary": "Against measurements on dense films and bulk glasses of oxides and oxynitrides, this method's mean error, and its root-mean-square error in a change, were: density 1% low and 5% (45 cases); Young's modulus 18% low and 21% (29 cases); index 1% high and 3% (34 cases); dielectric constant κ 3% low and 37% (76 cases); Tauc gap 13% low and 23% (31 cases, and 1 with no value). Over amorphous materials of all sorts, they were 1% high and 2% for 50 bond lengths, and 1% high and 13% for 53 coordination numbers. No formation energy or thermal conductivity was compared. Those cases had ε∞ from VASP's finite field at one k-point, so the index and κ with our DFT code's ε∞ haven't been compared with measurements.", "properties": {"density": {"bar": "met", "least_change_taken_as_resolved": "12%"}, "Young's modulus": {"bar": "missed, with an error in a change of 21% (23% among films), against a bar of 11% and 64% for predicting no change", "least_change_taken_as_resolved": "26%"}, "refractive index": {"bar": "missed, with an error in a change of 4.1% among films, against a bar of 3.5% and 19% for predicting no change", "least_change_taken_as_resolved": "7%"}, "dielectric constant κ": {"bar": "missed, with an error in a change of 37% (45% among films), against a bar of 15% and 90% for predicting no change", "least_change_taken_as_resolved": "57%"}, "mean bond length": {"bar": "missed, with an error in a change of 2.7% among films, against a bar of 2% and 22% for predicting no change", "least_change_taken_as_resolved": "4%"}, "mean coordination number": {"bar": "missed, with an error in a change of 13% (15% among films), against a bar of 10% and 69% for predicting no change", "least_change_taken_as_resolved": "17%"}}}, "density_g_per_cm3": {"mean": 6.257, "standard_error": 0.063, "cells": 6}, "youngs_modulus_gpa": {"mean": 104.71, "standard_error": 5.135, "cells": 6}, "refractive_index": {"mean": 2.109, "standard_error": 0.011, "cells": 4}, "static_dielectric_constant": {"mean": 15.24, "standard_error": 0.752, "cells": 4}, "mean_coordination": {"mean": 5.222, "standard_error": 0.049, "cells": 6}, "mean_bond_length_angstrom": {"mean": 2.08, "standard_error": 0.005, "cells": 6}, "formation_energy_ev_per_atom": {"mean": -1.919, "standard_error": 0.008, "cells": 6}, "reuss_lower_bound_on_youngs_modulus_gpa": 96.265, "neighbours": {"Ga": {"O": {"number": 4.444, "median_distance_angstrom": 1.887}}, "In": {"O": {"number": 5.645, "median_distance_angstrom": 2.155}}, "O": {"Ga": {"number": 0.784, "median_distance_angstrom": 1.887}, "In": {"number": 2.23, "median_distance_angstrom": 2.155}, "Zn": {"number": 0.328, "median_distance_angstrom": 1.993}, "Zr": {"number": 0.213, "median_distance_angstrom": 2.146}}, "Zn": {"O": {"number": 4.333, "median_distance_angstrom": 1.993}}, "Zr": {"O": {"number": 6.333, "median_distance_angstrom": 2.146}}}, "notes_on_the_results": {"remarks": ["1 of the 6 melts showed Bragg peaks at first, and ended amorphous only when cooled again, faster.", "HSE06's highest filled and lowest empty levels at Γ, which may be a defect's, lie 2.63, 2.54, 2.45, 2.67 eV apart in the cells. It puts the six levels on each side of the gap 1.14 eV further apart, on average, than r²SCAN does.", "No Tauc gap is given, since the fitted line ends below the cells' lowest transitions.", "The cells' own indices are 2.104, 2.132, 2.082, 2.117, and those cells' mean density is 6.283 g/cm³."]}, "run_times": ["r²SCAN response to a field in our DFT code, 4 runs (99 to 101 atoms): 27 to 36 s each on one H100."]}